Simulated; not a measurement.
{"formula": "MgGaVO4", "space_group": "P4_122", "property": "phonon spectrum", "method": {"name": "harmonic phonons by finite displacements in r²SCAN+U", "program": "The DFT code for the forces and phonopy 4.13 for the interpolation, with our own scripts for the force constants and sums", "known_error": "In our tests of r²SCAN on magnetic insulators, mostly with a U, the highest optical frequency at Γ, without any longitudinal shift, was typically 1% from the measured one and at worst 35% (17 crystals), and the entropy, which lacks the spins' part, up to 22% too low (4)."}, "notes": ["The force constants are from frozen waves at 6 distinct wavevectors, on a superlattice that is at least 11 Å across.", "The LO–TO splitting is from Born charges and ε∞ found by perturbation theory with PBEsol+U, on the crystal as relaxed in PBEsol+U, with a U of 2.4 eV on V, so the longitudinal modes and the highest frequency are less sure than the rest.", "The optical frequencies at Γ are without the shift of the longitudinal modes.", "The sums over the modes are given whether or not the crystal survives to each temperature, and leave out anharmonicity, thermal expansion and the spins' part.", "An instability between the calculated wavevectors could be missed, as could a weak one to a uniform strain.", "The Debye temperature is that of a Debye spectrum with the same mean frequency, and can lie far from the usual one, which rests on the sound waves.", "The dispersion's lines are in the reciprocal axes of the conventional cell, and run from Γ up to the wave that doubles the primitive cell. A point with * is interpolated, which is least sure for the lowest branches, and can make a real mode imaginary. At ζ = 0 the longitudinal modes have their shift for that direction.", "The remaining notes are on the crystal's structure and ground state.", "In our tests on oxides, the gap in r²SCAN with a U missed measured ones by 0.5 eV on average, and was about as often too wide as too narrow.", "r²SCAN+U can choose the wrong magnetic order, or give one to a crystal that really has none."], "values": {"has_imaginary_modes": false, "highest_frequency_cm-1": 743, "optical_frequencies_at_gamma_cm-1": [142, 146, 175, 178, 189, 192, 197, 197, 200, 206, 210, 210, 214, 214, 217, 217, 228, 267, 267, 269, 287, 293, 293, 306, 323, 336, 336, 345, 345, 349, 355, 358, 358, 370, 389, 395, 398, 398, 407, 407, 417, 423, 423, 425, 426, 436, 445, 446, 446, 449, 449, 451, 470, 481, 481, 484, 490, 500, 504, 507, 507, 542, 542, 546, 564, 578, 579, 592, 594, 600, 600, 604, 604, 610, 640, 687, 687, 690, 702, 702, 725], "highest_longitudinal_frequency_at_gamma_cm-1": 741, "frequencies_at_zone_boundary_cm-1": {"Z": [88, 88, 89, 89, 148, 148, 186, 186, 189, 189, 196, 196, 204, 204, 206, 206, 226, 226, 239, 239, 242, 242, 252, 252, 296, 296, 335, 335, 343, 343, 348, 348, 362, 362, 368, 368, 387, 387, 388, 388, 403, 403, 418, 418, 419, 419, 426, 426, 426, 426, 442, 442, 458, 458, 464, 464, 481, 481, 492, 492, 514, 514, 523, 523, 536, 536, 546, 546, 592, 592, 593, 593, 599, 599, 601, 601, 661, 661, 686, 686, 712, 712, 724, 724], "X": [107, 119, 125, 128, 152, 171, 173, 179, 181, 182, 194, 197, 199, 212, 223, 225, 226, 232, 235, 235, 252, 254, 287, 291, 309, 331, 332, 334, 335, 345, 346, 356, 362, 363, 364, 374, 374, 382, 391, 394, 398, 403, 408, 408, 410, 415, 425, 428, 431, 432, 439, 446, 450, 452, 460, 470, 473, 481, 490, 490, 499, 518, 521, 526, 538, 539, 553, 564, 585, 587, 591, 595, 599, 600, 604, 623, 636, 660, 684, 695, 695, 720, 734, 742], "R": [125, 125, 129, 129, 143, 143, 145, 145, 186, 186, 196, 196, 202, 202, 212, 212, 231, 231, 272, 272, 281, 281, 290, 290, 303, 303, 319, 319, 334, 334, 350, 350, 359, 359, 373, 373, 387, 387, 392, 392, 402, 402, 414, 414, 417, 417, 423, 423, 428, 428, 433, 433, 451, 451, 461, 461, 488, 488, 495, 495, 498, 498, 525, 525, 541, 541, 549, 549, 588, 588, 593, 593, 602, 602, 610, 610, 654, 654, 678, 678, 723, 723, 734, 734], "M": [143, 143, 143, 148, 181, 181, 181, 184, 189, 190, 190, 197, 208, 210, 210, 211, 262, 268, 269, 269, 280, 285, 286, 286, 304, 304, 311, 320, 320, 326, 336, 336, 357, 364, 364, 365, 382, 395, 395, 396, 411, 414, 414, 414, 422, 422, 422, 442, 444, 444, 448, 450, 455, 455, 456, 458, 464, 466, 466, 466, 513, 534, 534, 541, 554, 558, 558, 562, 582, 583, 583, 584, 600, 600, 608, 618, 645, 688, 688, 690, 691, 696, 696, 730], "A": [152, 152, 159, 159, 168, 168, 175, 175, 191, 191, 198, 198, 206, 206, 222, 222, 239, 239, 250, 250, 287, 287, 291, 291, 310, 310, 328, 328, 333, 333, 344, 344, 360, 360, 366, 366, 383, 383, 395, 395, 402, 402, 405, 405, 411, 411, 434, 434, 449, 449, 449, 449, 457, 457, 467, 467, 469, 469, 473, 473, 502, 502, 551, 551, 551, 551, 555, 555, 584, 584, 587, 587, 598, 598, 604, 604, 666, 666, 694, 694, 696, 696, 717, 717]}, "dispersion_cm-1": {"(ζ, 0, 0)": {"ζ = 0": [0, 0, 0, 142, 146, 175, 178, 189, 192, 197, 197, 200, 206, 210, 210, 214, 214, 217, 223, 228, 267, 267, 269, 287, 293, 293, 306, 323, 336, 336, 345, 345, 349, 355, 358, 358, 370, 389, 395, 398, 403, 407, 408, 417, 423, 425, 426, 427, 436, 445, 446, 449, 449, 451, 470, 479, 481, 484, 490, 500, 504, 507, 507, 515, 542, 546, 562, 564, 578, 579, 592, 594, 600, 603, 604, 610, 640, 676, 687, 689, 701, 702, 725, 741], "ζ = 1/4*": [56, 65, 118, 146, 161, 163, 173, 180, 183, 187, 193, 199, 206, 206, 215, 216, 220, 225, 239, 242, 246, 259, 270, 291, 310, 316, 319, 322, 326, 338, 345, 352, 356, 361, 367, 376, 378, 387, 389, 395, 400, 403, 408, 410, 416, 418, 421, 424, 434, 439, 447, 448, 451, 458, 465, 468, 478, 482, 494, 495, 495, 512, 516, 519, 540, 546, 556, 567, 580, 586, 590, 593, 596, 602, 606, 620, 633, 675, 687, 688, 698, 712, 728, 742], "ζ = 1/2": [107, 119, 125, 128, 152, 171, 173, 179, 181, 182, 194, 197, 199, 212, 223, 225, 226, 232, 235, 235, 252, 254, 287, 291, 309, 331, 332, 334, 335, 345, 346, 356, 362, 363, 364, 374, 374, 382, 391, 394, 398, 403, 408, 408, 410, 415, 425, 428, 431, 432, 439, 446, 450, 452, 460, 470, 473, 481, 490, 490, 499, 518, 521, 526, 538, 539, 553, 564, 585, 587, 591, 595, 599, 600, 604, 623, 636, 660, 684, 695, 695, 720, 734, 742]}, "(ζ, ζ, 0)": {"ζ = 0": [0, 0, 0, 142, 146, 175, 178, 189, 192, 197, 197, 200, 206, 210, 210, 214, 214, 217, 223, 228, 267, 267, 269, 287, 293, 293, 306, 323, 336, 336, 345, 345, 349, 355, 358, 358, 370, 389, 395, 398, 403, 407, 408, 417, 423, 425, 426, 427, 436, 445, 446, 449, 449, 451, 470, 479, 481, 484, 490, 500, 504, 507, 507, 515, 542, 546, 562, 564, 578, 579, 592, 594, 600, 603, 604, 610, 640, 676, 687, 689, 701, 702, 725, 741], "ζ = 1/4*": [88, 98, 152, 159, 164, 164, 168, 181, 186, 188, 192, 193, 206, 207, 212, 222, 228, 235, 236, 243, 246, 252, 299, 300, 305, 305, 309, 329, 330, 332, 350, 351, 357, 374, 376, 383, 387, 387, 387, 390, 397, 401, 409, 410, 415, 416, 417, 430, 439, 441, 442, 448, 453, 459, 459, 466, 472, 474, 486, 490, 501, 518, 525, 528, 535, 551, 555, 566, 584, 585, 589, 590, 597, 599, 611, 628, 629, 672, 687, 689, 703, 704, 724, 735], "ζ = 1/2": [143, 143, 143, 148, 181, 181, 181, 184, 189, 190, 190, 197, 208, 210, 210, 211, 262, 268, 269, 269, 280, 285, 286, 286, 304, 304, 311, 320, 320, 326, 336, 336, 357, 364, 364, 365, 382, 395, 395, 396, 411, 414, 414, 414, 422, 422, 422, 442, 444, 444, 448, 450, 455, 455, 456, 458, 464, 466, 466, 466, 513, 534, 534, 541, 554, 558, 558, 562, 582, 583, 583, 584, 600, 600, 608, 618, 645, 688, 688, 690, 691, 696, 696, 730]}, "(0, 0, ζ)": {"ζ = 0": [0, 0, 0, 142, 146, 175, 178, 189, 192, 197, 197, 200, 206, 210, 210, 214, 214, 217, 217, 236, 267, 267, 269, 288, 293, 293, 306, 323, 336, 336, 345, 345, 350, 355, 358, 358, 370, 392, 395, 398, 398, 407, 407, 417, 423, 423, 426, 436, 437, 445, 446, 446, 449, 449, 451, 481, 481, 484, 490, 500, 504, 507, 507, 541, 542, 542, 546, 564, 578, 579, 592, 594, 600, 600, 604, 604, 640, 687, 687, 689, 702, 702, 714, 725], "ζ = 1/4*": [45, 46, 76, 124, 126, 181, 187, 190, 190, 194, 197, 199, 203, 204, 210, 210, 212, 222, 227, 240, 247, 255, 258, 274, 284, 303, 327, 328, 340, 342, 343, 349, 358, 358, 359, 362, 375, 390, 392, 397, 400, 404, 411, 418, 421, 422, 426, 429, 432, 433, 443, 444, 450, 454, 464, 476, 477, 485, 487, 498, 506, 508, 520, 531, 536, 542, 547, 553, 585, 587, 594, 596, 597, 598, 603, 604, 646, 676, 688, 688, 702, 715, 715, 725], "ζ = 1/2": [88, 88, 89, 89, 148, 148, 186, 186, 189, 189, 196, 196, 204, 204, 206, 206, 226, 226, 239, 239, 242, 242, 252, 252, 296, 296, 335, 335, 343, 343, 348, 348, 362, 362, 368, 368, 387, 387, 388, 388, 403, 403, 418, 418, 419, 419, 426, 426, 426, 426, 442, 442, 458, 458, 464, 464, 481, 481, 492, 492, 514, 514, 523, 523, 536, 536, 546, 546, 592, 592, 593, 593, 599, 599, 601, 601, 661, 661, 686, 686, 712, 712, 724, 724]}}, "density_of_states": {"bin_width_cm-1": 40, "percent_of_modes": [0, 0, 1, 4, 8, 8, 5, 4, 8, 10, 10, 9, 6, 6, 7, 4, 2, 5, 2]}, "mean_frequency_cm-1": 403, "mean_frequency_by_element_cm-1": {"Mg": 356, "Ga": 247, "V": 311, "O": 478}, "debye_temperature_of_the_mean_frequency_K": 774, "widest_gap_cm-1": 11, "branch_groups": [{"branches": 68, "range_cm-1": [0, 567], "kinetic_energy_percent": {"O": 49, "Mg": 17, "V": 17, "Ga": 17}}, {"branches": 16, "range_cm-1": [578, 743], "kinetic_energy_percent": {"O": 90}}], "zero_point_energy_meV_per_atom": 75.0, "vibrational_free_energy_meV_per_atom": {"50 K": 75, "100 K": 74, "200 K": 69, "298 K": 57, "600 K": -14, "1000 K": -163}, "vibrational_entropy_J_per_K_mol_atoms": {"50 K": 0.4, "100 K": 2.3, "200 K": 8.5, "298 K": 14.8, "600 K": 29.4, "1000 K": 41.4}, "isochoric_heat_capacity_J_per_K_mol_atoms": {"50 K": 1.1, "100 K": 5.1, "200 K": 13.4, "298 K": 18.1, "600 K": 22.8, "1000 K": 24.2}, "isochoric_specific_heat_at_298_K_J_per_g_K": 0.606, "mean_on_site_force_constant_N_per_m": {"Mg": 201, "Ga": 322, "V": 343, "O": 235}, "rms_displacement_along_one_axis_at_298_K_Å": {"Mg": 0.067, "Ga": 0.058, "V": 0.056, "O": 0.066}, "rms_displacement_along_one_axis_at_0_K_Å": {"Mg": 0.047, "Ga": 0.035, "V": 0.036, "O": 0.051}, "rms_displacement_by_axis_at_298_K_Å": {"Mg": {"c": 0.069, "perpendicular to c": 0.065}, "Ga": {"c": 0.059, "perpendicular to c": 0.058}, "V": {"c": 0.056, "perpendicular to c": 0.057}, "O": {"c": 0.067, "perpendicular to c": 0.066}}}, "structure": {"cell": {"a": 5.863, "c": 8.391}, "sites": [["Mg", "4a", 0, 0.2485, 0], ["Ga", "4c", 0.2486, 0.2486, 0.375], ["V", "4b", 0.5, 0.2501, 0], ["O", "8d", 0.0127, 0.2567, 0.7522], ["O", "8d", 0.2555, 0.4904, 0.9956]], "relaxed_in": "r²SCAN+U (U = 1 eV on V)", "starting_structure": "a calculated one from the Open Quantum Materials Database"}, "ground_state": {"method": "r²SCAN+U", "program": "dft", "energy_above_hull_meV_per_atom": 0, "magnetic_order": "antiferromagnetic"}, "notes_on_the_results": {"notes": ["The zone's boundary is listed only where a wave doubles the cell. The softest mode there has 38% of its kinetic energy on Ga, 27% on O, 24% on V and 11% on Mg, and moves the atoms mostly perpendicular to c.", "The forces are those of its calculated antiferromagnetic order at 0 K."]}, "run_times": {"this_property": ["r²SCAN+U single point, 101 runs (spin-polarised): from 56 s (28 atoms, 128 k-points) to 4.5 min (56 atoms, 64 k-points) on 16 vCPUs (AMD EPYC), summing to 4.3 h.", "PBEsol+U single point, 3 runs (28 atoms, spin-polarised): from 22 s (36 k-points) to 93 s (150 k-points) on 4 vCPUs (Intel Xeon 6975P-C), summing to 2.4 min.", "PBEsol+U search for the lowest filling of the orbitals (28 atoms, 8 k-points, spin-polarised, light settings): 96 s on 4 vCPUs (Intel Xeon 6975P-C).", "PBEsol+U relaxation (28 atoms, 36 k-points, spin-polarised, 5 steps): 98 s on 4 vCPUs (Intel Xeon Platinum 8259CL).", "PBEsol+U single point with band energies (28 atoms, 150 k-points, bands at 106 k-points, spin-polarised): 5 s on one H100 GPU.", "PBEsol+U single point with band energies (28 atoms, 150 k-points, bands at 45 k-points, spin-polarised): 3.8 min on 4 vCPUs (Intel Xeon Platinum 8259CL).", "PBEsol+U DFPT permittivity and Born charges with their ground state (28 atoms, 64 k-points, 64-point k-mesh for the field's response in a reduced basis, spin-polarised): 7.6 min on 16 vCPUs (AMD EPYC).", "phonopy, phonon spectrum and thermal properties from given force constants (28 atoms): 4 s on 4 vCPUs (AMD EPYC).", "phonopy, phonon density of states from given force constants (28 atoms): 3 s on 4 vCPUs (AMD EPYC).", "phonopy, phonon dispersion from given force constants (28 atoms): 2 s on 4 vCPUs (AMD EPYC).", "Together these used 71 vCPU-hours and 5 s of an H100."]}}